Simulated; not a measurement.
{"formula": "Al(OH)2Br·2H2O", "space_group": "C2/c", "property": "point defect", "of": {"defect": "Br vacancy"}, "method": {"name": "r²SCAN+rVV10 supercell at one k-point, searched from several starting structures in PBEsol, corrected for its size, and set against HSE06's band edges", "program": "VASP 6.6.1, with our DFT code for the band edges and the permittivity, and pydefect 0.10.1 for the correction", "known_error": "Seven anion vacancies' levels were 0.6 eV from measured ones on average; formation energies were 0.5 eV off for Schottky and Frenkel pairs, nearly all in halides, and a like calculation of neutral oxygen vacancies was 0.8 eV off."}, "notes": ["Charges from +1 to −1 were calculated, in a supercell of 120 atoms whose images lie 10.9 Å apart. There, at one mean-value k-point, away from Γ, VASP relaxed six defect structures with PBEsol, and then, with r²SCAN+rVV10, the best at each charge that the defect held. A relaxation stops, often at its first step in the second functional, once it is predicted to gain under 4 meV more in the first or 8 meV in the second, and that gain is counted. One that runs out of steps may have up to 50 meV left. The size correction (after Kumagai and Oba) uses a static permittivity of 4.3 to 5.2 by axis.", "The remaining notes are on the crystal's structure and ground state.", "The gap in r²SCAN+rVV10 is typically 20 to 30% too narrow, by our tests."], "caution": "Some of these results are doubtful; see the notes after them.", "structure": {"cell": {"a": 9.068, "b": 13.168, "c": 5.142, "beta": 122.93}, "sites": [["Al", "4e", 0, 0.0502, 0.25], ["O", "8f", 0.1312, 0.0403, 0.6764], ["O", "8f", 0.1448, 0.1639, 0.2708], ["H", "8f", 0.0902, 0.2162, 0.1094], ["H", "8f", 0.2386, 0.0741, 0.8271], ["H", "8f", 0.2576, 0.1493, 0.2962], ["Br", "4e", 0, 0.6553, 0.25]], "relaxed_in": "r²SCAN+rVV10", "starting_structure": "a measured one from the Crystallography Open Database"}, "values": {"stable_charges": null, "transition_levels": null, "formation_energy_with_fermi_level_at_valence_band_top_eV": null, "formation_energy_with_fermi_level_in_mid_gap_eV": null}, "ground_state": {"method": "r²SCAN+rVV10", "program": "our DFT code", "energy_above_hull_meV_per_atom": 3, "magnetic_order": "none"}, "notes_on_the_results": {"notes": ["The band edges are HSE06's, by our DFT code, 6.3 eV apart. Aligned by the mean electrostatic potential, HSE06's valence-band top lies 0.50 eV below r²SCAN+rVV10's, and its conduction-band bottom 0.36 eV above r²SCAN+rVV10's, whose gap is 5.44 eV with the supercell's settings. Unless it is said below, a deep level stays put while those edges move, so its depth changes by that edge's shift.", "The defect's levels aren't settled, since at a charge of +1 and −1 a run didn't finish or didn't settle.", "The study goes on without counting those runs of the defect, so none of the numbers below is settled. That leaves no calculated state at a charge of +1, though one there may be stable. It may lie far lower, so any formation energy below may be far too high, and any charge beyond those that were calculated is a guess. As the Fermi level rises through the gap, the defect's charge goes from 0 to −1. (0/−1) lies 5.97 eV above the valence-band top and 0.33 eV below the conduction-band bottom.", "At a charge of 0, with one unpaired electron and 59% of the atoms' spin on six O, its 6 nearest H (at first 2.30 to 2.43 Å away) move about 0.05 Å inwards. At a charge of −1, its 6 nearest H (at first 2.30 to 2.43 Å away) move about 0.15 Å inwards.", "Formation energy, not settled: 3.11 eV with the Fermi level in mid-gap (3.11 eV at the valence-band top and 2.78 eV at the conduction-band bottom), with a chemical potential, counted from the element at 0 K, of −1.08 eV for Br, in equilibrium with Br₂ gas at 1000 K and 1 bar, solid Al(OH)₃ from the Materials Project, solid AlBr₃·6H₂O (structure by analogy) and solid H₂O from the Materials Project. By these energies the crystal can't form from Br₂, H₂ and O₂ at 1000 K and 1 bar (−1.08 eV for Br, −0.71 eV for H and −1.10 eV for O), so, of the growths that its competing phases allow, the one that needs the least of those gases is taken, whether or not it is the best. Under the conditions that favour it least, it costs 0.53 eV more. These energies put the crystal 3 meV per atom above its competing phases of other formulas, which is within the functional's error, so it is taken as level with them, which narrows the chemical potentials' range or fixes them.", "At a charge of −1 the defect can capture a hole from the valence-band top, which frees 5.97 eV. Its luminescence isn't settled, since its levels aren't, so these numbers are only for information. The atoms then move, by 2.0 amu^½ Å in mass-weighted distance, and give 0.60 eV to phonons, so the emission peaks at 5.37 eV. Of that relaxation, 0.35 eV is the correction for the cell's size, mostly for the ions' polarisation beyond it. The motion and its forces are only those within the cell. By the forces that set off that motion, the phonons' mean energy is 190 meV, and so the Huang–Rhys factor is 3.2. That makes the band 0.80 eV wide at half its height in the cold, and 0.80 eV at 300 K. The two states' parabolas cross 12.0 eV up, which is the classical barrier to capture without light. Any error in HSE06's gap passes into these energies.", "At a charge of +1 and −1 at least one starting structure didn't settle, or rearranged the whole cell, and is left out."]}, "run_times": {"this_property": ["Our DFT code, r²SCAN single point (24 atoms, 45 k-points): 7 s on 4 vCPUs (AMD EPYC).", "Our DFT code, r²SCAN single point (24 atoms, 160 k-points): 6 s on 16 vCPUs (AMD EPYC).", "Our DFT code, r²SCAN single point with band energies (24 atoms, 45 k-points, bands at 94 k-points): 7 s on 16 vCPUs (AMD EPYC).", "Our DFT code, r²SCAN single point with band energies, 2 runs (24 atoms, 45 k-points): 9 s (bands at 15 k-points) and 9 s (bands at 17 k-points) on 4 vCPUs (AMD EPYC).", "Our DFT code, HSE06 single point with band energies (24 atoms, 24 k-points, bands at 3 k-points): 52 s on 16 vCPUs (Intel Xeon).", "Our DFT code, r²SCAN single point with band energies (24 atoms, 90 k-points, bands at 4 k-points): 5 s on 16 vCPUs (Intel Xeon).", "Our DFT code, r²SCAN DFPT Γ-point phonons, permittivity and Born charges with their ground state (24 atoms, 45 k-points, further k-points of its own for the field's response): 48 s on 16 vCPUs (Intel Xeon).", "pydefect, finite-size charge corrections, 6 runs: 2 to 6 s each on 4 vCPUs (AMD EPYC), summing to 21 s.", "Its runs, timed or not, include those on the perfect crystal, and any on an element, but not those behind its hull of competing phases."]}}